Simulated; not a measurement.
{"formula": "Mg4Pd5Cu", "space_group": "P4/mmm", "property": "relaxed structure and formation energy", "method": {"name": "r²SCAN", "program": "dft", "known_error": "On alloys and other crystals with few anions or none in our tests, it missed measured formation enthalpies by 0.05 eV per atom and volumes by 1.5% on average. Its competing phases and elements may have used any of our builds. Put on one zero, their energies agreed within 0.13 meV per atom in nine of ten, but about one magnetic run in fifty ended in another state."}, "notes": ["A learned potential took the relaxation's first steps, and DFT finished it. No distortion of lower symmetry was looked for, except any that an order of spins or orbitals brings, so the crystal may be unstable against one.", "The hull is built from a list of measured and predicted phases of these elements, in the same method. Most of those were relaxed by a learned potential and then loosely by DFT, which in a few left the potential's cell as it was.", "In our tests the cohesive energies of 22 transition metals missed by 0.4 eV per atom on average, and a compound carries its elements' errors in proportion.", "The states at the Fermi level are averaged over about 0.1 eV.", "A label such as Mg1 counts that element's sites, in the structure's order.", "The formation energy is relative to hcp Mg, fcc Pd (ferromagnetic in r²SCAN, unlike the real metal; the moments lower that metal by about 10 meV per Pd atom) and fcc Cu.", "Our list of phases has no other structure of this formula, so none was compared."], "caution": "Some of these results are doubtful; see the notes after them.", "values": {"formation_energy_eV_per_atom": -0.615, "energy_above_hull_meV_per_atom": 8, "cohesive_energy_eV_per_atom": 3.74, "band_gap_eV": 0.0, "states_at_fermi_level_per_eV_per_atom": 0.29, "unenhanced_sommerfeld_coefficient_mJ_per_K2_per_mol_of_atoms": 0.69, "density_g_per_cm3": 7.61, "volume_Å3_per_atom": 15.12, "magnetic_order": "none", "dimensions_of_bonding": 3, "is_polar": false, "nearest_neighbours_Å": {"Pd–Cu": 2.63, "Mg–Pd": 2.69}, "neighbours": {"Mg1": "8 Pd at 2.72 Å and 6 Mg (1 at 3.11, 1 at 3.13 and 4 at 3.16 Å)", "Mg2": "8 Pd (4 at 2.69 and 4 at 2.74 Å), 1 Cu at 2.88 Å and 5 Mg (1 at 3.13 and 4 at 3.16 Å)", "Pd1": "8 Mg at 2.72 Å and 6 Pd (2 at 3.10 and 4 at 3.16 Å)", "Pd2": "8 Mg (4 at 2.72 and 4 at 2.74 Å) and 6 Pd (1 at 3.08, 1 at 3.10 and 4 at 3.16 Å)", "Pd3": "4 Cu at 2.63 Å, 4 Mg at 2.69 Å and 6 Pd (1 at 2.78, 1 at 3.08 and 4 at 3.16 Å)", "Cu": "8 Pd at 2.63 Å and 2 Mg at 2.88 Å"}, "shortest_distances_of_other_pairs_Å": {"Cu–Cu": 3.16}, "lowest_mixture_of_other_formulas": [{"formula": "Mg2Pd3Cu", "space_group": "P-3m1", "share_of_atoms": 0.6, "formation_energy_eV_per_atom": -0.56, "structure_is_from": "Alexandria"}, {"formula": "MgPd", "space_group": "Pm-3m", "share_of_atoms": 0.4, "formation_energy_eV_per_atom": -0.717, "structure_is_from": "the Materials Project"}], "energy_above_that_mixture_meV_per_atom": 8}, "structure": {"cell": {"a": 3.161, "c": 15.132}, "sites": [["Mg", "2g", 0, 0, 0.1029], ["Mg", "2g", 0, 0, 0.3098], ["Pd", "1c", 0.5, 0.5, 0], ["Pd", "2h", 0.5, 0.5, 0.2049], ["Pd", "2h", 0.5, 0.5, 0.4082], ["Cu", "1b", 0, 0, 0.5]], "relaxed_in": "r²SCAN", "before_relaxation": {"source": "a calculated one from the Alexandria database", "space_group": "P4/mmm", "cell": {"a": 3.218, "c": 15.111}, "sites": [["Mg", "2g", 0, 0, 0.1026], ["Mg", "2g", 0, 0, 0.3092], ["Pd", "1c", 0.5, 0.5, 0], ["Pd", "2h", 0.5, 0.5, 0.2045], ["Pd", "2h", 0.5, 0.5, 0.4075], ["Cu", "1b", 0, 0, 0.5]]}}, "notes_on_the_results": {"notes": ["In a separate calculation of its elastic constants at 0 K, a strain lowered the structure's energy, so it came out mechanically unstable. These values are for it undistorted.", "The relaxed crystal is itself among the listed phases, one from Alexandria.", "No lower state came from starting with parallel spins."]}, "run_times": {"relaxation_and_ground_state": ["The learned potential PET-MAD, first guess at the structure, which DFT may not use (10 atoms): 17 s on 4 vCPUs (AMD EPYC).", "r²SCAN single point, 5 runs (10 atoms): from 12 s (64 k-points, spin-polarised) to 24 s (576 k-points) on 4 vCPUs (AMD EPYC), summing to 87 s.", "r²SCAN relaxation, 2 runs (10 atoms): 13 s (288 k-points, 8 steps) and 16 s (576 k-points, 5 steps) on 16 vCPUs (AMD EPYC).", "r²SCAN single point with band energies (10 atoms, 324 k-points, bands at 162 k-points): 11 s on 16 vCPUs (AMD EPYC).", "Together these used 18 vCPU-minutes."]}}